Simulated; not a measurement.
{"material": "amorphous SiO₂/largely crystalline HfO₂ with an oxide layer of 75% Gd and 25% Ra", "family": "dipole layers between amorphous silica and largely crystalline hafnia", "design": {"dopant": "Gd", "codopant": "Ra", "share": 25}, "added_cations_1e14_per_cm2": {"Gd": 5.44, "Ra": 1.81}, "method": "Learned potentials made this structure. NEP89 quenched the two films, and PET-MAD relaxed them, and then, with every mass set to 25 u, melted the middle of the stack at 5000 K, held it at 3200 K for 4.5 ps, cooled it to 1400 K in 9 ps and then to 100 K, and relaxed it. r²SCAN in VASP at 420 eV (PAW, Γ point, dipole correction) then relaxed it for up to 12 steps, towards 0.12 eV/Å. Atoms tagged 0 stayed where the potentials put them, and those tagged 2 moved as one body. A threshold shift is the vacuum step of a blank, which is the same stack with a layer of HfO₂, less this stack's. The learned potential is poor for open 4f shells, so it melted Y in place of Gd, and only the DFT relaxation tells the two apart. There Gd is trivalent, with its 4f electrons held in the core, so their levels are left out of the gap. Our DFT code has no PAW file of Eu, Gd or Yb with 4f in the core, so VASP calculated these cells. The undoped ones are our DFT code's.", "check_against_measurements": "This method missed its check: for six elements, differences between mean shifts were 0.32 V off, where 0.25 was allowed and predicting no change gives 0.44. That supports a large change's direction, and not its size. The other quantities are unchecked. Measured with Gd alone, in other stacks: about −0.35 V from a cap of unknown dose, though +0.11 V without the gate's silicon overlayer (Caraveo-Frescas et al., Applied Physics Letters, 2012). No measured shift was compared for Ra.", "limits": "There is no silicon channel, gate metal or fixed charge, and the layer was put at the interface by hand. The potentials have no explicit long-range electrostatics. PET-MAD's energies favour large dipoles more than r²SCAN's do, so it probably exaggerates differences between layers. The slab's free faces can set its gap. The melt's height is fixed by an assumed volume for each oxide, which the added thickness mostly repeats.", "note": "This is one small glass. Its step scatters from glass to glass by 0.6 to 1.2 V, depending on the layer, so only the mean of many is a prediction. A state's shares are of its weight inside VASP's PAW spheres, and another division would give other shares.", "zero_of_the_shifts": "The blank only adds HfO₂ to HfO₂, which should shift nothing, yet its vacuum step lies 0.26 ± 0.05 V from that of the stack with no layer, for an unknown cause. So the zero of these shifts is unsure by about that much, and those from the blank were mostly more negative than the measured ones.", "threshold_shift_of_all_cells_V": {"mean": -0.665, "standard_error": 0.073, "cells": 128, "mean_from_the_stack_with_no_layer": -0.4}, "r2SCAN": {"vacuum_step_hafnia_less_silica_eV": -1.34, "slab_gap_eV": 4.133, "highest_filled_state_shares": {"O": 0.9, "Si": 0.0, "Hf": 0.02, "Gd": 0.07, "Ra": 0.01}, "lowest_empty_state_shares": {"O": 0.21, "Si": 0.01, "Hf": 0.54, "Gd": 0.19, "Ra": 0.05}, "threshold_shift_V": -0.122, "largest_force_left_eV_per_angstrom": 0.23, "dopants": {"Gd": {"effective_coordination_number": 4.43, "oxygen_bond_angstrom": 2.216, "share_of_its_oxygens_on_Si": 0.55, "share_of_its_oxygens_on_Hf": 0.35}, "Ra": {"effective_coordination_number": 6.1, "oxygen_bond_angstrom": 2.801, "share_of_its_oxygens_on_Si": 0.36, "share_of_its_oxygens_on_Hf": 0.57}}, "Si_O_Si_bridges": 42, "oxygens_on_one_Si": 12, "O_O_bonds": 0}, "structure_from_the_learned_potentials": {"cell_angstrom": [10.5, 10.5, 30.0], "elements": "O Si O O O O O O O O O O O Si Si Si O O Si Si O O O O Si Si O Si Si O Si O Si O O O O Si O Si Si O O O Si O O O O O Si O O O O O O O Si O Si O Si O O Si Si Si Si O O O Hf O O Hf Hf O O O O O O O O O O O O Hf O O O Hf O Hf O O O O O O Hf O Hf O O Hf Hf Hf O O Hf O O O Hf Hf O O O O Hf O Hf Hf O Hf O Hf O Hf O O Hf Hf O O O Hf O O O Hf Gd O O O O O Ra Gd O O O Gd O O Gd O Gd Ra Gd", "tags": "0110011100010000110011011111000110010011100000101001011000011110001100111112112222211121222111121121222111221121222211221121212211222112221112121111111111111111111", "positions_angstrom": [[9.02, 7.674, 6.338], [9.103, 9.152, 12.159], [3.027, 7.512, 11.193], [6.569, 7.898, 8.948], [5.704, 0.952, 7.99], [3.933, 0.108, 12.23], [8.662, 8.239, 10.85], [2.69, 1.464, 10.234], [7.184, 9.766, 6.4], [5.627, 4.313, 5.772], [6.888, 3.154, 7.657], [1.277, 4.269, 12.103], [9.786, 10.264, 6.298], [10.114, 6.482, 6.676], [3.222, 9.884, 6.618], [6.782, 3.162, 6.028], [7.075, 2.82, 17.208], [1.654, 6.682, 13.552], [4.653, 4.762, 7.038], [9.652, 3.538, 6.313], [5.523, 6.059, 10.561], [10.368, 8.444, 12.932], [3.261, 10.345, 8.17], [6.213, 4.245, 12.265], [5.559, 5.75, 12.153], [1.889, 7.725, 10.054], [1.712, 9.355, 9.942], [0.015, 6.988, 13.603], [9.175, 4.836, 8.935], [6.327, 1.685, 5.538], [5.993, 0.391, 6.466], [6.634, 1.669, 12.377], [3.142, 1.414, 11.826], [0.166, 2.249, 6.171], [3.303, 5.57, 6.613], [9.799, 5.872, 12.647], [5.41, 5.811, 8.004], [2.508, 6.942, 7.03], [5.892, 2.712, 10.055], [2.56, 2.346, 15.847], [7.691, 8.899, 9.677], [2.224, 7.022, 8.623], [3.272, 8.268, 6.538], [9.987, 6.098, 8.268], [8.67, 9.215, 6.829], [1.891, 0.118, 5.997], [9.504, 0.137, 11.702], [4.352, 3.371, 7.874], [1.841, 3.265, 14.616], [10.084, 5.055, 5.866], [0.534, 0.724, 6.7], [9.784, 4.386, 10.396], [1.067, 7.062, 6.319], [4.112, 2.708, 12.02], [6.317, 6.961, 12.874], [8.748, 9.251, 8.45], [8.274, 3.358, 5.457], [9.363, 3.619, 7.896], [5.638, 2.512, 8.463], [9.97, 2.791, 13.278], [5.684, 2.8, 11.7], [4.025, 5.688, 12.767], [0.219, 5.314, 11.423], [4.597, 10.316, 5.898], [0.81, 0.624, 8.33], [6.348, 6.304, 9.204], [1.052, 3.021, 13.187], [3.076, 7.02, 12.733], [2.168, 0.381, 9.22], [7.698, 5.417, 9.199], [6.823, 9.974, 10.491], [0.778, 6.629, 10.659], [0.267, 7.949, 19.346], [9.004, 9.174, 18.928], [7.227, 9.127, 20.813], [1.988, 1.003, 24.111], [2.132, 10.419, 20.472], [0.251, 6.588, 20.818], [3.737, 7.402, 24.542], [3.737, 10.209, 24.483], [7.236, 10.211, 24.491], [7.239, 2.152, 24.541], [3.738, 4.96, 24.488], [7.316, 3.897, 20.884], [5.448, 3.705, 19.058], [3.758, 9.077, 20.777], [8.978, 5.006, 22.535], [5.748, 9.4, 14.842], [8.987, 7.727, 22.727], [8.987, 1.005, 24.113], [5.486, 10.254, 22.529], [7.03, 5.51, 15.729], [1.965, 9.141, 18.919], [5.397, 10.422, 20.343], [0.23, 9.448, 20.852], [1.988, 6.254, 24.115], [9.217, 6.679, 18.753], [3.796, 1.139, 20.889], [8.977, 10.255, 22.529], [8.86, 4.152, 18.792], [7.236, 4.962, 24.496], [5.487, 5.006, 22.534], [5.489, 1.004, 24.114], [3.759, 6.389, 20.426], [5.483, 5.265, 20.374], [0.154, 4.407, 17.035], [3.738, 2.15, 24.541], [0.239, 3.59, 23.015], [0.396, 2.991, 18.47], [1.983, 5.283, 20.396], [1.985, 5.002, 22.532], [5.508, 6.337, 18.514], [3.74, 8.84, 23.012], [1.989, 2.475, 22.723], [5.488, 7.727, 22.729], [1.985, 10.25, 22.528], [3.711, 7.826, 18.866], [9.051, 5.323, 20.443], [0.236, 10.209, 24.48], [0.239, 7.402, 24.541], [4.919, 1.073, 18.652], [9.31, 1.595, 19.165], [0.238, 8.839, 23.011], [1.703, 1.587, 19.523], [7.238, 3.595, 23.018], [8.822, 10.48, 20.402], [7.239, 7.403, 24.543], [3.739, 3.591, 23.015], [0.246, 3.97, 20.68], [7.46, 2.743, 19.167], [0.24, 2.15, 24.54], [8.986, 6.256, 24.118], [5.49, 2.477, 22.729], [7.243, 6.39, 20.449], [7.235, 7.813, 18.927], [5.489, 6.255, 24.119], [8.988, 2.479, 22.727], [0.237, 4.96, 24.486], [5.526, 8.991, 18.828], [3.63, 2.495, 19.376], [3.701, 3.878, 20.919], [1.988, 7.724, 22.725], [3.232, 0.973, 15.388], [7.237, 8.844, 23.015], [8.941, 5.628, 16.792], [2.217, 4.008, 18.829], [3.738, 3.381, 16.424], [7.922, 9.19, 13.291], [9.9, 6.822, 15.092], [3.553, 7.926, 16.887], [6.746, 0.221, 16.693], [5.822, 9.622, 12.41], [7.537, 7.934, 16.962], [1.754, 1.68, 12.601], [1.802, 6.654, 18.768], [7.171, 7.582, 14.779], [3.754, 8.179, 13.568], [1.423, 2.089, 16.972], [3.636, 9.388, 15.265], [7.09, 1.107, 20.339], [8.731, 2.007, 11.789], [2.166, 5.635, 16.163], [5.64, 4.407, 16.906]]}, "structure_after_r2SCAN": {"cell_angstrom": [10.5, 10.5, 30.0], "elements": "O Si O O O O O O O O O O O Si Si Si O O Si Si O O O O Si Si O Si Si O Si O Si O O O O Si O Si Si O O O Si O O O O O Si O O O O O O O Si O Si O Si O O Si Si Si Si O O O Hf O O Hf Hf O O O O O O O O O O O O Hf O O O Hf O Hf O O O O O O Hf O Hf O O Hf Hf Hf O O Hf O O O Hf Hf O O O O Hf O Hf Hf O Hf O Hf O Hf O O Hf Hf O O O Hf O O O Hf Gd O O O O O Ra Gd O O O Gd O O Gd O Gd Ra Gd", "tags": "0110011100010000110011011111000110010011100000101001011000011110001100111112112222211121222111121121222111221121222211221121212211222112221112121111111111111111111", "positions_angstrom": [[9.02, 7.674, 6.338], [9.247, 9.434, 11.901], [3.05, 7.616, 11.196], [6.569, 7.898, 8.948], [5.704, 0.952, 7.99], [3.898, 0.279, 12.448], [8.616, 8.372, 10.805], [2.707, 1.428, 10.28], [7.184, 9.766, 6.4], [5.627, 4.313, 5.772], [6.888, 3.154, 7.657], [1.307, 4.407, 12.012], [9.786, 10.264, 6.298], [10.114, 6.482, 6.676], [3.222, 9.884, 6.618], [6.782, 3.162, 6.028], [7.411, 3.704, 17.131], [1.627, 6.789, 13.42], [4.653, 4.762, 7.038], [9.652, 3.538, 6.313], [5.531, 6.135, 10.567], [10.52, 8.669, 12.582], [3.261, 10.345, 8.17], [6.241, 4.447, 12.298], [5.623, 5.989, 12.183], [1.909, 7.762, 10.042], [1.715, 9.379, 9.923], [0.056, 7.28, 13.41], [9.175, 4.836, 8.935], [6.327, 1.685, 5.538], [5.993, 0.391, 6.466], [6.724, 1.88, 12.309], [3.157, 1.569, 11.864], [0.166, 2.249, 6.171], [3.303, 5.57, 6.613], [9.798, 6.054, 12.61], [5.41, 5.811, 8.004], [2.508, 6.942, 7.03], [5.916, 2.84, 10.03], [2.774, 3.078, 15.826], [7.652, 8.958, 9.611], [2.224, 7.022, 8.623], [3.272, 8.268, 6.538], [9.987, 6.098, 8.268], [8.67, 9.215, 6.829], [1.891, 0.118, 5.997], [9.686, 0.366, 11.313], [4.352, 3.371, 7.874], [1.94, 3.73, 14.537], [10.084, 5.055, 5.866], [0.534, 0.724, 6.7], [9.762, 4.437, 10.421], [1.067, 7.062, 6.319], [4.165, 2.84, 11.954], [6.325, 7.303, 12.813], [8.748, 9.251, 8.45], [8.274, 3.358, 5.457], [9.363, 3.619, 7.896], [5.638, 2.512, 8.463], [10.04, 2.987, 13.325], [5.742, 3.005, 11.673], [4.098, 5.872, 12.802], [0.204, 5.429, 11.406], [4.597, 10.316, 5.898], [0.81, 0.624, 8.33], [6.348, 6.304, 9.204], [1.12, 3.279, 13.215], [3.094, 7.162, 12.75], [2.168, 0.381, 9.22], [7.698, 5.417, 9.199], [6.815, 10.143, 10.279], [0.766, 6.709, 10.607], [0.588, 9.136, 19.189], [9.322, 10.325, 18.787], [7.538, 10.349, 20.675], [2.328, 2.313, 23.95], [2.474, 11.599, 20.335], [0.57, 7.816, 20.672], [4.077, 8.712, 24.382], [4.077, 11.519, 24.323], [7.576, 11.521, 24.33], [7.579, 3.462, 24.381], [4.078, 6.27, 24.328], [7.62, 5.131, 20.752], [5.797, 4.94, 18.91], [4.115, 10.312, 20.644], [9.318, 6.316, 22.374], [5.835, 9.957, 14.514], [9.326, 9.038, 22.567], [9.327, 2.316, 23.953], [5.826, 11.564, 22.369], [7.263, 6.337, 15.698], [2.301, 10.317, 18.801], [5.732, 11.646, 20.196], [0.562, 10.661, 20.7], [2.328, 7.564, 23.955], [9.559, 7.828, 18.596], [4.138, 2.346, 20.787], [9.316, 11.565, 22.369], [9.156, 5.277, 18.713], [7.575, 6.272, 24.336], [5.826, 6.316, 22.374], [5.829, 2.314, 23.954], [4.05, 7.604, 20.265], [5.817, 6.516, 20.215], [0.433, 5.293, 16.87], [4.077, 3.46, 24.38], [0.578, 4.9, 22.855], [0.724, 4.042, 18.381], [2.294, 6.509, 20.218], [2.325, 6.312, 22.372], [5.826, 7.654, 18.479], [4.079, 10.15, 22.852], [2.328, 3.785, 22.563], [5.828, 9.037, 22.569], [2.325, 11.56, 22.367], [4.056, 9.009, 18.699], [9.375, 6.536, 20.291], [0.575, 11.52, 24.32], [0.578, 8.712, 24.38], [5.243, 2.347, 18.568], [9.652, 2.766, 19.123], [0.578, 10.149, 22.851], [2.04, 2.817, 19.532], [7.578, 4.905, 22.858], [9.156, 11.641, 20.251], [7.579, 8.714, 24.383], [4.078, 4.901, 22.854], [0.576, 5.207, 20.569], [7.766, 3.87, 19.081], [0.579, 3.461, 24.38], [9.326, 7.566, 23.958], [5.83, 3.788, 22.569], [7.6, 7.613, 20.295], [7.532, 8.998, 18.752], [5.829, 7.565, 23.958], [9.328, 3.789, 22.566], [0.576, 6.27, 24.326], [5.853, 10.246, 18.657], [3.937, 3.709, 19.322], [4.05, 5.138, 20.774], [2.328, 9.034, 22.565], [3.546, 1.715, 15.462], [7.577, 10.154, 22.855], [9.191, 6.528, 16.771], [2.527, 5.172, 18.685], [3.912, 4.208, 16.25], [8.104, 9.668, 13.043], [9.923, 7.494, 14.873], [3.829, 9.002, 16.758], [6.536, 1.241, 16.386], [5.915, 9.824, 12.239], [7.786, 8.978, 16.795], [1.821, 1.898, 12.696], [2.088, 7.827, 18.61], [7.371, 8.306, 14.709], [3.634, 8.283, 13.727], [1.689, 2.934, 17.022], [3.725, 10.123, 14.857], [7.429, 2.294, 20.252], [8.863, 2.22, 11.731], [2.499, 6.589, 16.121], [5.876, 5.124, 16.693]]}, "run_times": ["melt and quench of 2 cells with the learned potential PET-MAD, 64 runs (163 atoms): 2,218 to 5,334 s each on 4 vCPUs (AMD EPYC, Intel Xeon).", "r²SCAN relaxation in VASP, 128 runs (163 atoms): 1,166 to 4,806 s each on 16 vCPUs (AMD EPYC, Intel Xeon).", "HSE06 single point in VASP, 4 runs (163 atoms): 1,309 to 2,585 s each on 16 vCPUs (AMD EPYC, Intel Xeon)."]}